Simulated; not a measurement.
{"formula": "AgTi3S6", "space_group": "P-31c", "property": "orbital make-up of the electronic states", "method": {"name": "r²SCAN, with Löwdin's projections of the states", "program": "our DFT code", "known_error": "In our tests on 61 crystals, our DFT code and VASP agreed within 0.05 eV on a centre and 1 point on a share nine times in ten, but another choice of orbitals often changes a share by 10 to 60% of itself, and typically moves a centre by 0.1 eV, or by 0.3 for an early metal's d and 0.7 for a metal's p."}, "notes": ["Our DFT code projects the states on free atoms' orbitals, made orthogonal by Löwdin's method, and our own script averages over energy, so counts and shares are approximate.", "A shell's centre is the mean energy of the middle 80% of its filled states, over all its element's atoms, and its marks are the means around their 10% and 90% points. Its count includes its share of the bonds, so a formally empty shell has one too.", "Energies are from the Fermi level, and states are counted down to −12 eV, or −17 for Ti 3d and S 3p. A shell may have gaps between its marks, so its centre is a mean and needn't be a level. Weight in a distant band can pull a mark far out, and the centre too.", "Densities of states are of both spins, and are converged to about 5%, except beside narrow peaks and in dips. Those at the Fermi level are averaged over about 0.1 eV, so beside a steep edge they take in its tail.", "The rest of the states lies in shells that aren't named, such as most elements' outer s, or in no orbital, as between the atoms. Most metals' empty p shells aren't projected on, so their neighbours' counts and shares take in part of that weight."], "structure": {"cell": {"a": 5.95, "c": 12.784}, "sites": [["Ag", "2c", "1/3", "2/3", 0.25], ["Ti", "2b", 0, 0, 0], ["Ti", "4f", "1/3", "2/3", -0.0017], ["S", "12i", 0.0032, 0.333, 0.6112]], "relaxed_in": "r²SCAN", "starting_structure": "a calculated one from the Open Quantum Materials Database"}, "values": {"filled_shells": {"Ag 4d": {"electrons_per_atom": 9.7, "centre_eV": -4.26, "lower_mark_eV": -5.6, "upper_mark_eV": -2.3}, "Ti 3d": {"electrons_per_atom": 2.7, "centre_eV": -3.64, "lower_mark_eV": null, "upper_mark_eV": -0.9}, "S 3p": {"electrons_per_atom": 4.6, "centre_eV": -3.78, "lower_mark_eV": -5.7, "upper_mark_eV": -1.8}}, "states_at_the_fermi_level_per_eV_per_atom": 0.41, "mean_states_per_eV_per_atom_in_ranges_from_the_fermi_level": {"−1.5 to 0 eV": 0.2, "−0.3 to 0 eV": 0.29, "0 to 0.3 eV": 0.66, "0 to 1.5 eV": 0.99}, "shares_at_the_fermi_level_percent": {"Ti 3d": 77, "S 3p": 16, "Ag 4d": 2, "the rest": 6}, "states_at_the_fermi_level_per_eV_per_atom_of_its_element": {"Ag 4d": 0.067, "Ti 3d": 1.06, "S 3p": 0.11}}, "ground_state": {"method": "r²SCAN", "program": "our DFT code", "energy_above_hull_meV_per_atom": 1, "magnetic_order": "none"}, "notes_on_the_results": {"notes": ["Part of Ti 3d lies far down, among the s bands, which pull its lower mark down to −8.5 eV, so that isn't given as a value.", "Within 1.5 eV of the Fermi level the density of states, per eV and atom and averaged over about 0.1 eV, is highest (1.82) at +1.20 eV. Within 1.5 eV of the Fermi level it is lowest (0.004) at −0.60 eV."]}, "run_times": {"this_property": ["Our DFT code, r²SCAN single point with density of states (20 atoms, 147 k-points, 1,014-point k-mesh for the density of states): 27 s on 16 vCPUs (AMD EPYC)."]}}